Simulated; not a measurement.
{"what": "the Si 2p and O 1s XPS lines at a defect", "defect": "a vacancy of O", "place": "5.6 Å into the amorphous SiO₂ from interface 1, Si(001) under SiO₂", "stack": "SiO₂ on Si(001) (model 3)", "series": ["XPS lines: the O vacancy in a stack of SiO₂ on Si(001) (model 3), by its depth at interface 1, Si(001) under SiO₂"], "model": "The clean cell has 208 atoms and is 10.9 × 10.9 Å in the plane. It repeats 18 Å of Si and 12 Å of amorphous SiO₂, with no vacuum. In the plane the Si has r²SCAN's lattice constant (a = 5.444 Å). The film is one small, fully bonded network of about 2.2 g/cm³, which stands in for the glass. The channel's atoms with one, two and three bonds to O number 2, 5 and 2 at interface 1, and 2, 5 and 0 at interface 2. The cell is one of 48 networks that were annealed by switching bonds under a model of springs, with six H atoms on chosen sorts of site. The learned potential PET-MAD relaxed the lowest, and r²SCAN chose among eight for a low energy, a clean gap, a small field in the channel and a usual density. The cell was aged until 47 anneals and pushes with PET-MAD proposed nothing that r²SCAN put 0.01 eV lower. r²SCAN then relaxed its atoms and its period. A real interface has many local structures, and this is only one. The disorder of so small a cell leaves a built-in field of about 0.5 V/nm in the film, in HSE06, which shifts its levels with depth.", "method": "XPS binding energies by ΔSCF in VASP 6.6.1, with plane waves to 420 eV and PAW potentials, in the screened hybrid HSE06, the meta-GGA r²SCAN and the GGA PBEsol, each self-consistent. A binding energy is the total energy with one core electron taken from one atom, less the ground state's, with the atoms held. The valence electrons relax about the hole. The hole is spherical and has no spin, and the other core electrons are frozen, so there are no multiplets, spin–orbit splittings, satellites or widths. The structures were relaxed beforehand in our DFT code's HSE06. The runs have the one k-point (¼, ¼, ¼). The electron leaves the cell, and the hole's periodic images are removed by this study's own solution of Komsa and Pasquarello's model, with the layers' calculated optical permittivities. That leaves a lone hole at its nearest interface, with the thick layer on each side going on for ever, and with any layer of under 8.5 Å between them as it is. No layer has free carriers. The defect has the lowest form that a search found near its site, from starts that were built by rule or proposed by learned potentials. It's named as it was built, and its bonds show what it became. Only a few of the added and near atoms have a hole. Most near ones were picked for a bond to an added atom or for the largest change of their potential in our DFT code, so they aren't typical. Each charge has the spin that a search for lower electronic states found in our DFT code, and keeps it with the hole. Of the charges that stayed at the defect, those given are up to three that HSE06 has lowest as the Fermi level crosses the gap of Si, with the one at its top, and the neutral one of a bare O vacancy. None under −4 was tried, and those over +4 only for some impurities and added protons. The defect's own images are removed by that model too, with static permittivities, and its cell is lined up with the clean stack at the far atoms. The PAW files are H, O and Si_GW. VASP's warning from BRMIX comes once, as a charged cell's run starts from neutral atoms' densities, and is harmless there. Where mixing didn't settle, a run went on by direct minimisation, and any error from FEXCP is that first try's.", "known_errors": "Against measurements, this study's HSE06 values (r²SCAN's at metals) were off on average by 0.32 eV (28.4%) in 55 shifts of atoms at interfaces or defects (with the right sign in 50 of the 51 of 0.3 eV or more), 0.33 eV (12.1%) in 16 shifts between layers (with the right sign in 16 of the 16 of 0.3 eV or more) and 0.42 eV (42% of a typical shift of 1 eV) in 38 lines counted from another element's or from a metal's Fermi level. Our marks are 25% with nine right signs in ten for each of the first two groups, and 0.5 eV for the third. By those, the first misses. Without GeO₂'s values, whose miss led us to change Ge's PAW file, the first group was 0.29 eV (26.6%) off, and the first misses. 49 more measured values have no calculated one. A measured peak's assignment to a bonding is itself often inferred, and some were measured on another shell, as Ga's and Ge's 3d. Of the shifts in the first two groups, Si's 36 were 0.20 eV (10.8%) off; O's 12 were 0.50 eV (32.1%) off. As a test of the frozen core, HSE06's shifts between gas molecules were set against all-electron ΔSCF in PySCF: Si 2p was, on average over 5 shifts, 0.26 eV (12%) too large; O 1s was, on average over 15 shifts, 0.02 eV (1%) off. In r²SCAN, a cell of twice the area moved six shifts in three clean stacks by up to 0.04 eV (4% of a shift of 1 eV), and a 4 × 4 mesh of k-points by up to 0.01. A shift between two layers includes this model's interface dipole. Its error can only be judged from the band offsets, which have the functional's own error too. In our DFT code's HSE06 its barrier for holes from Si into amorphous SiO₂, as a mean over its interfaces, is 0.69 eV (15%) under the median of 4 laboratories' measurements. Over this study's defects the size checks average 0.02, 0.03 and 0.07 eV at charges 0, ±1 and ±2 (about 9, 3 and 6% of the initial-state changes), though far-reaching forms have none. At ±3 and ±4, where few have one, the correction for the defect's images averages 0.4 eV (25%). No higher charge has one, so those are the least sure. ", "conventions": "A shift is positive where the binding energy is higher, and counts from a layer's mean line in the clean stack: Si 2p from that of the Si and O 1s from that of the amorphous SiO₂. A mean line is that of the layer's regular inner atoms, with their mean initial state and the mean screening of up to three of them. A shift's initial-state part is that of the core's Kohn–Sham level in the ground state, and its final-state part is the rest, which comes from how the hole is screened. Each binding energy is calculated as a difference from the same line in a gas, and put on an absolute scale by the measured Si 2p at 107.3 eV in SiH₄ (as given in Ozaki, arXiv:1607.05544, 2016) and O 1s at 539.9 eV in H₂O (as given in Huang, J. Chem. Theory Comput., 20, 7990, 2024). A shift uses no measured value. The valence edge of Si is its bulk's, at the layer's middle in the clean stack, in each functional's own bands, and a crystal's includes spin–orbit coupling. Its distance from this cell's last filled level is our DFT code's, with r²SCAN's for PBEsol. A measurement from the Fermi level is higher by that level's height over the edge. An IAO charge is an atom's charge in our DFT code's intrinsic atomic orbitals, in HSE06, without the hole. Atoms keep their numbers in the clean stack. A depth counts from the plane that divides two layers, which an interface's own atoms can lie on either side of. Both interfaces are Si(001) under SiO₂. Added atoms follow the last. A change is an atom's binding energy with the defect, less its own in the clean stack. Places in Å count from the defect's centre, with z across the layers. A size check is what a cell of twice the area, relaxed again, would add to a line's initial-state part, going by the potential at that atom in our DFT code's HSE06. The values don't include it.", "mean_lines_of_the_clean_stack": [{"line": "Si 2p", "layer": "Si", "inner_atoms": 72, "of_which_a_hole_counts_in_the_mean": 1, "shift_eV": "the zero", "Si 2p binding energy from the valence edge of Si, eV": {"HSE06": 99.15, "r²SCAN": 99.28, "PBEsol": 99.6}, "standard_deviation_of_their_initial_state_shifts_in_PBEsol_eV": 0.08, "slope_of_the_layer's_initial_state_shifts_along_z_in_PBEsol_eV_per_nm": -0.02, "part of the line that is screening by the other layers, in the continuum model, eV": 0.02}, {"line": "Si 2p", "layer": "amorphous SiO₂", "inner_atoms": 17, "of_which_a_hole_counts_in_the_mean": 3, "shift_eV": {"HSE06": 4.18, "r²SCAN": 4.29, "PBEsol": 3.9}, "Si 2p binding energy from the valence edge of Si, eV": {"HSE06": 103.33, "r²SCAN": 103.57, "PBEsol": 103.5}, "standard_deviation_of_their_initial_state_shifts_in_PBEsol_eV": 0.23, "slope_of_the_layer's_initial_state_shifts_along_z_in_PBEsol_eV_per_nm": 0.71, "part of the line that is screening by the other layers, in the continuum model, eV": -0.23}, {"line": "O 1s", "layer": "amorphous SiO₂", "inner_atoms": 27, "of_which_a_hole_counts_in_the_mean": 3, "shift_eV": "the zero", "O 1s binding energy from the valence edge of Si, eV": {"HSE06": 532.31, "r²SCAN": 532.62, "PBEsol": 532.79}, "standard_deviation_of_their_initial_state_shifts_in_PBEsol_eV": 0.16, "slope_of_the_layer's_initial_state_shifts_along_z_in_PBEsol_eV_per_nm": 0.71, "part of the line that is screening by the other layers, in the continuum model, eV": -0.23}], "the_same_atoms_in_the_clean_stack": [{"atom": "Si137", "place": "4.4 Å into the amorphous SiO₂ from interface 1", "bonds_angstrom": {"O198": 1.611, "O153": 1.621, "O193": 1.624, "O201": 1.625}, "iao_charge": 1.85, "Si 2p shift, eV": {"HSE06": 4.16, "r²SCAN": 4.26, "PBEsol": 3.85}, "parts_of_PBEsol's_shift_eV": {"initial_state": 1.66, "final_state": 2.19}}, {"atom": "Si118", "place": "5.3 Å into the amorphous SiO₂ from interface 2", "bonds_angstrom": {"O176": 1.593, "O153": 1.618, "O159": 1.626, "O194": 1.627}, "iao_charge": 1.86, "Si 2p shift, eV": {"HSE06": 4.33, "r²SCAN": 4.44, "PBEsol": 4.04}, "parts_of_PBEsol's_shift_eV": {"initial_state": 1.67, "final_state": 2.37}}, {"atom": "O198", "place": "4.2 Å into the amorphous SiO₂ from interface 1", "bonds_angstrom": {"Si117": 1.609, "Si137": 1.611}, "bond_angles_degrees": [147], "iao_charge": -0.93, "O 1s shift, eV": {"HSE06": -0.25, "r²SCAN": -0.24, "PBEsol": -0.25}, "parts_of_PBEsol's_shift_eV": {"initial_state": -0.13, "final_state": -0.12}}], "with_the_defect": [{"charge": "0", "net_spin_moment_mu_B": 0, "Fermi levels at which our DFT code's HSE06 has it lowest of the charges that stayed at the defect, in eV over the valence edge of Si where that layer comes nearest, in a gap of 1.13 eV": [0.0, 1.13], "place": "5.6 Å into the amorphous SiO₂ from interface 1", "new_bonds_angstrom": {"Si118–Si137": 2.53}, "atoms_with_a_hole": [{"atom": "Si137", "which": "1.3 Å from the defect's centre", "place": "4.6 Å into the amorphous SiO₂ from interface 1", "bonds_angstrom": {"O198": 1.631, "O193": 1.637, "O201": 1.648, "Si118": 2.53}, "iao_charge": 1.4, "Si 2p shift, eV": {"HSE06": 3.57, "r²SCAN": 3.61, "PBEsol": 3.27}, "parts_of_PBEsol's_shift_eV": {"initial_state": 1.62, "final_state": 1.65}, "change_eV": {"HSE06": -0.59, "r²SCAN": -0.65, "PBEsol": -0.57}, "parts_of_PBEsol's_change_eV": {"initial_state": -0.03, "final_state": -0.54}, "size_check_eV": 0.0}, {"atom": "Si118", "which": "1.3 Å from the defect's centre", "place": "5.6 Å into the amorphous SiO₂ from interface 2", "bonds_angstrom": {"O176": 1.613, "O194": 1.646, "O159": 1.652, "Si137": 2.53}, "iao_charge": 1.4, "Si 2p shift, eV": {"HSE06": 3.71, "r²SCAN": 3.76, "PBEsol": 3.42}, "parts_of_PBEsol's_shift_eV": {"initial_state": 1.65, "final_state": 1.77}, "change_eV": {"HSE06": -0.62, "r²SCAN": -0.68, "PBEsol": -0.62}, "parts_of_PBEsol's_change_eV": {"initial_state": -0.01, "final_state": -0.61}, "size_check_eV": -0.01}, {"atom": "O198", "which": "2.3 Å from the defect's centre", "place": "4.5 Å into the amorphous SiO₂ from interface 1", "bonds_angstrom": {"Si117": 1.621, "Si137": 1.631}, "bond_angles_degrees": [146], "iao_charge": -0.93, "O 1s shift, eV": {"HSE06": -0.33, "r²SCAN": -0.33, "PBEsol": -0.33}, "parts_of_PBEsol's_shift_eV": {"initial_state": 0.03, "final_state": -0.36}, "change_eV": {"HSE06": -0.08, "r²SCAN": -0.08, "PBEsol": -0.09}, "parts_of_PBEsol's_change_eV": {"initial_state": 0.16, "final_state": -0.25}, "size_check_eV": -0.01}], "near_atoms_angstrom": {"Si118": [0.67, 0.13, 1.07], "Si137": [-0.58, -0.74, -0.95], "O176": [2.11, 0.66, 0.57], "O198": [-2.05, -0.06, -1.12], "O159": [0.06, 1.34, 2.01], "O193": [-0.73, -2.33, -0.59], "O194": [0.92, -1.17, 2.05], "O201": [0.05, -0.58, -2.47], "Si140": [-0.92, 2.56, 2.48], "O179": [1.62, 2.83, -1.76], "Si117": [-3.04, 0.79, -2.08], "Si132": [-1.53, -3.43, 0.3], "O180": [-2.45, -2.62, 1.36], "Si121": [3.67, 1.06, 0.55], "O143": [-2.4, 1.89, 2.39], "O206": [-2.76, 2.36, -1.75], "Si116": [1.19, -1.75, 3.54]}, "PBEsol's initial-state changes of the near atoms' lines, with no hole, eV": {"Si118 2p": -0.01, "Si137 2p": -0.03, "O176 1s": 0.13, "O198 1s": 0.16, "O159 1s": 0.1, "O193 1s": 0.04, "O194 1s": 0.02, "O201 1s": 0.02, "Si140 2p": 0.16, "O179 1s": 0.05, "Si117 2p": 0.09, "Si132 2p": 0.0, "O180 1s": 0.0, "Si121 2p": 0.08, "O143 1s": 0.02, "O206 1s": -0.01, "Si116 2p": 0.07}}], "agreement_of_the_functionals_on_the_changes": {"margin": 0.1, "all methods": {"on_each_atom's_sign": {"agree": 2, "disagree": 0, "too_close_to_tell": 1}, "on_each_pair's_order": {"agree": 2, "disagree": 0, "too_close_to_tell": 1}}, "r²SCAN against HSE06": {"on_each_atom's_sign": {"agree": 2, "disagree": 0, "too_close_to_tell": 1}, "on_each_pair's_order": {"agree": 2, "disagree": 0, "too_close_to_tell": 1}, "mean_difference": -0.04, "mean_absolute_difference_as_percent_of_the_mean_size": 9.3, "mean_absolute_difference_in_changes_between_atoms_as_percent_of_their_mean_size": 11.1}, "PBEsol against HSE06": {"on_each_atom's_sign": {"agree": 2, "disagree": 0, "too_close_to_tell": 1}, "on_each_pair's_order": {"agree": 2, "disagree": 0, "too_close_to_tell": 1}, "mean_difference": 0.00333, "mean_absolute_difference_as_percent_of_the_mean_size": 2.3, "mean_absolute_difference_in_changes_between_atoms_as_percent_of_their_mean_size": 5.6}}, "median minutes for one hole on 32 CPUs, with each functional starting from the last one's orbitals": {"PBEsol": 2.3, "r²SCAN": 3.1, "HSE06": 12.0}, "run_times": ["single points of the ground state in VASP, in PBEsol, then r²SCAN, then HSE06, 2 runs (207 to 208 atoms): 1,495 to 1,684 s each on 32 vCPUs (AMD EPYC).", "single points with a core hole in VASP, in PBEsol, then r²SCAN, then HSE06, 13 runs (207 to 208 atoms): 808 to 1,210 s each on 32 vCPUs (AMD EPYC, Intel Xeon)."]}